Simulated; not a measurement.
{"formula": "Cs3MoReO8", "space_group": "R3m", "property": "refractive index and optical absorption", "method": {"name": "r²SCAN by independent particles, moved to HSE06's gap, without excitons, local fields, phonons or spin–orbit coupling", "program": "dft", "known_error": "In our tests on 54 crystals with direct gaps over 1.2 eV, it missed the refractive index measured below the gap by 3% on average, while Abbe numbers were about a quarter too high, and absorption near the edge was often only half the measured."}, "notes": ["If p, d or f levels of Re form a band edge, spin–orbit coupling mixes them, which can brighten a weak or forbidden transition, though not one that parity forbids.", "The onsets share the error of HSE06's gap. In our tests on 35 oxides of early transition metals to which it gave over 4 eV, HSE06's gap was always wider than the measured one, mostly an edge of absorption, by 1.0 eV on average.", "Coordinates of k are in the reciprocal axes of the conventional cell.", "The remaining notes are on the crystal's structure and ground state.", "In a wide-gap oxide of Ti, V, Nb, Ta, Mo or W, the gap in r²SCAN is typically 0 to 15% below the measured edge of absorption, by our tests."], "structure": {"cell": {"a": 6.449, "c": 23.338}, "sites": [["Cs", "3a", 0, 0, 0], ["Cs", "3a", 0, 0, 0.1913], ["Cs", "3a", 0, 0, 0.4013], ["Mo", "3a", 0, 0, 0.7902], ["Re", "3a", 0, 0, 0.6043], ["O", "3a", 0, 0, 0.5305], ["O", "3a", 0, 0, 0.866], ["O", "9b", 0.1491, 0.8509, 0.7642], ["O", "9b", 0.187, 0.813, 0.2955]], "relaxed_in": "r²SCAN", "starting_structure": "a guess, made by putting other elements into another crystal's structure, and relaxing or resizing it with learned potentials"}, "values": {"refractive_index_at_long_wavelengths": 1.78, "electronic_permittivity": 3.17, "refractive_index_at_589_nm": 1.81, "birefringence_at_long_wavelengths": 0.002, "birefringence_at_589_nm": 0.003, "abbe_number": 36, "onset_of_direct_absorption_at_1_per_μm_eV": 4.66, "onset_above_band_gap_eV": 0.01, "onset_of_direct_absorption_at_10_per_μm_eV": 6.27, "direct_absorption_at_589_nm_per_μm": 0, "efficiency_of_an_ideal_solar_cell_0.5_μm_thick_by_direct_absorption_percent": 0.0}, "ground_state": {"method": "r²SCAN", "program": "dft", "energy_above_hull_meV_per_atom": 0, "magnetic_order": "none"}, "notes_on_the_results": {"notes": ["Every transition is moved up by 1.07 eV, which makes the least direct gap 4.66 eV, as in HSE06. That is also its band gap, to within 0.02 eV.", "The transition across r²SCAN's least direct gap, at the zone-boundary point k = (0.5, 0, 0.5), is weak: its Kane energy 2|p|²/m is 0.02 eV, as a mean over polarisations (0.01 across c and 0.04 along c). The first transition at that point whose mean Kane energy is 1 eV or more lies 1.66 eV higher.", "The polarisations' onsets lie close together: their spread, from where one reaches 1 per μm to where all do, is 0.03 eV.", "Up to 12 eV, the mean ε₂, smoothed by 0.1 eV, has 7 peaks, of which the lowest in energy and the most prominent are 0.19 at 5.2 eV, 9.4 at 6.4 eV, 4.3 at 9.4 eV and 4.3 at 10.4 eV."]}, "run_times": {"this_property": ["HSE06 single point with band energies (13 atoms, 25 k-points, bands at 4 k-points): 21 s on 16 vCPUs (Intel Xeon).", "r²SCAN single point with independent-particle optics (13 atoms, 108 k-points, 116 bands, k·p interpolation between the k-points): 97 s on 4 vCPUs (Intel Xeon).", "r²SCAN single point with independent-particle optics (13 atoms, 108 k-points, 1 k-point for the optics, 38 empty bands): 30 s on 4 vCPUs (Intel Xeon).", "Together these used 14 vCPU-minutes."]}}